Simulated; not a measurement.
{"formula": "Sr3P6O6N8", "space_group": "P-3", "property": "point defect", "of": {"defect": "interstitial N"}, "method": {"name": "r²SCAN supercell at one k-point, searched from several starting structures in PBEsol, relaxed in VASP, given its energies by single points in our DFT code, corrected for its size, and set against HSE06's band edges", "program": "VASP 6.6.1 for the supercells' structures, with our DFT code for their energies, our DFT code for the band edges and the permittivity, and pydefect 0.10.1 for the correction", "known_error": "This sort of defect wasn't checked systematically, but donors' levels deeper than 0.1 eV were 0.4 eV from measured ones on average, and anion vacancies' 0.6 eV; formation energies were 0.5 eV off for Schottky and Frenkel pairs, nearly all in halides, and a like calculation of neutral oxygen vacancies was 0.8 eV off. All those tests but the oxygen vacancies' had VASP's energies for the supercells, and not our DFT code's. The cells weren't relaxed again in our DFT code, which would usually change the energies only slightly. A capture's relaxation and emission peak are more sensitive to that."}, "notes": ["Charges from +3 to −3 were calculated, in a supercell of 69 atoms whose images lie 9.5 Å apart. There, at one mean-value k-point, away from Γ, VASP relaxed 34 defect structures with PBEsol, and then, with r²SCAN, the best at each charge that the defect held. A relaxation stops, often at its first step in the second functional, once it is predicted to gain under 4 meV more in the first or 8 meV in the second, and that gain is counted. One that runs out of steps may have up to 50 meV left. The size correction (after Kumagai and Oba) uses a static permittivity of 9.9 to 12.9 by axis.", "The remaining notes are on the crystal's structure and ground state.", "The gap in r²SCAN is typically 20 to 30% too narrow, by our tests."], "caution": "Some of these results are doubtful; see the notes after them.", "values": {"host_band_gap_eV": 6.01, "stable_charges": [3, 2, 1, -1, -3], "further_charges_may_be_stable": true, "transition_levels": [{"charges": "+3/+2", "above_valence_band_eV": 0.65, "below_conduction_band_eV": 5.37}, {"charges": "+2/+1", "above_valence_band_eV": 1.24, "below_conduction_band_eV": 4.77}, {"charges": "+1/-1", "above_valence_band_eV": 1.82, "below_conduction_band_eV": 4.2}, {"charges": "-1/-3", "above_valence_band_eV": 2.18, "below_conduction_band_eV": 3.83}], "formation_energy_with_fermi_level_at_valence_band_top_eV": {"+3": 1.69, "+2": 2.33, "+1": 3.58, "0": 5.52, "-1": 7.21, "-3": 11.57}, "formation_energy_with_fermi_level_in_mid_gap_eV": 2.55, "growth_for_these_energies": {"chemical_potentials_from_elements_at_0_K_eV": {"N": -0.93}, "in_equilibrium_with": ["elemental P", "solid SrP₂N₄ from the Materials Project", "solid Sr₃(PO₄)₂ from the Materials Project"]}, "unpaired_electrons": {"+3": 0, "+2": 1, "+1": 0, "-1": 0, "-3": 0}, "capture_of_a_carrier": {"charge_before": 1, "captures": "electron", "zero_phonon_line_eV": 4.07, "relaxation_energy_eV": 1.55, "mean_phonon_energy_meV": null, "huang_rhys_factor": null, "classical_barrier_to_nonradiative_capture_eV": null, "emission_peak_if_radiative_eV": 2.52, "emission_width_at_300_K_eV": 0.95}}, "structure": {"cell": {"a": 7.312, "c": 6.031}, "sites": [["Sr", "1a", 0, 0, 0], ["Sr", "2d", "1/3", "2/3", 0.1158], ["P", "6g", 0.176, 0.3982, 0.6104], ["O", "6g", 0.0739, 0.3641, 0.8387], ["N", "2d", "1/3", "2/3", 0.58], ["N", "6g", 0.0275, 0.3302, 0.3942]], "relaxed_in": "r²SCAN", "starting_structure": "a measured one from the Crystallography Open Database"}, "ground_state": {"method": "r²SCAN", "program": "our DFT code", "energy_above_hull_meV_per_atom": 0, "magnetic_order": "none"}, "notes_on_the_results": {"notes": ["Aligned by the mean electrostatic potential, HSE06's valence-band top lies 0.63 eV below r²SCAN's, and its conduction-band bottom 0.24 eV above r²SCAN's, whose gap is 5.14 eV with the supercell's settings. Unless it is said below, a deep level stays put while those edges move, so its depth changes by that edge's shift.", "The formation energies and levels are from single points in our DFT code with r²SCAN, at the same k-point, on the structures that VASP relaxed: the perfect cell's and the defect's at charges of +3, +2, +1, 0, −1, −2 and −3. The elements' energies are our DFT code's too, as the chemical potentials are. The structures, the spins, the orbitals that decide which states count and the relaxation that follows a capture are VASP's. So are r²SCAN's own gap and band edges above, and the energy by which the perfect crystal traps a carrier, which therefore compares only roughly with the energies here.", "The level (+1/−1) takes more than one electron at once (negative U), and there the charge 0 lies 0.13 eV higher. The level (−1/−3) takes more than one electron at once (negative U), and there the charge −2 lies 0.81 eV higher.", "At a charge of −3, it has 3 P at 1.68 to 2.05 Å and 1 Sr at 2.55 Å, and 2 P atoms have moved 0.9 Å towards it. At a charge of −1, it has 1 N at 1.46 Å and 1 P at 1.59 Å, and one O atom has moved 1.2 Å away from it. At a charge of +1, it has 1 N at 1.24 Å. At a charge of +2, with one unpaired electron and 64% of the atoms' spin on one N, it has 1 N at 1.18 Å, and one P atom has moved 1.0 Å away from it. At a charge of +3, it has 1 N at 1.13 Å, and one P atom has moved 1.0 Å away from it.", "By these energies the crystal can't form from N₂ and O₂ at 1000 K and 1 bar (−1.03 eV for N and −1.10 eV for O), so the growth that needs the least of those gases is taken, whether or not it is the best. From its element at 0 K, whatever else that would form, it costs 0.93 eV less.", "At a charge of +1 the defect can capture an electron from the conduction-band bottom, which frees 4.07 eV. The atoms then rearrange, by 24.0 amu^½ Å in mass-weighted distance, and give 1.55 eV to phonons, so the emission peaks at 2.52 eV. Of that relaxation, 0.41 eV is the correction for the cell's size, mostly for the ions' polarisation beyond it. The motion and its forces are only those within the cell. An atom moves by 1.5 Å or more, so that distance is too long if a like site lies nearer. By the forces that set off that motion, the phonons' mean energy is 101 meV, and so the Huang–Rhys factor is 15. That makes the band 0.93 eV wide at half its height in the cold, and 0.95 eV at 300 K. The two states' parabolas cross 1.0 eV up, which is the classical barrier to capture without light. Any error in HSE06's gap passes into these energies. This capture is at the level (+1/0), 1.94 eV above the valence-band top and 4.07 eV below the conduction-band bottom. That isn't among the levels above, since the state at a charge of 0 misses being stable by 0.13 eV where it comes nearest. In that state, with one unpaired electron and 65% of the atoms' spin on one N, it has 1 N at 1.42 Å and 1 P at 1.66 Å, and one O atom has moved 1.1 Å away from it. One pair of parabolas doesn't describe so long a move, so the phonons' energy, the Huang–Rhys factor and the barrier can't be trusted. The electron is taken from its band's edge, though by this method it first traps itself in this crystal, by 1.40 eV, which would lower the zero-phonon line by as much. In our tests in GaN, this method's emission peaks were 0.15 to 0.9 eV too low.", "The search stops at a charge of +3, though the defect has more electrons to lose. So a level may be missing, and the formation energy too high where the Fermi level is low. Not every starting structure settled in the search for a distortion that traps a hole at a charge of −3, so a lower state at a charge of −2 may have been missed.", "These further numbers aren't settled. At a charge of −2 the search for a trapped hole found one that is bound by 2.35 eV, but without the hole that structure relaxes in PBEsol to 0.22 eV below the counted one at −3. The distortion that traps the hole costs 0.89 eV, so that its light would peak at 2.77 eV.", "These numbers aren't settled, and are only for information. With the Fermi level at the valence-band top, the formation energy came out at 10.20 eV at a charge of −2.", "With the Fermi level less than 2.15 eV below the conduction-band bottom its energy is below zero, so it would form until it had pushed the Fermi level back.", "The size correction reaches 1.6 eV, so the energy at a charge of +3 is less sure. Each charge's spin was chosen at a k-point that splits degenerate levels, and in PBEsol unless another came close there, so a higher one may be the true one. Only its likeliest places were calculated, so a lower one may have been missed. Only the nearest neighbours are listed, so longer bonds may be left out. HSE06 often makes so wide a gap too narrow, by a few tenths of an eV or, in the widest, by over 2 eV, so levels may lie further from one edge or both than is given, and one just inside the true gap may be missed. The edges' error also passes into the formation energies of charged states, and of those with a shallow or localised carrier."]}, "run_times": {"this_property": ["Our DFT code, r²SCAN single point (23 atoms, 4×4×4 k-mesh): 12 s on 4 vCPUs (AMD EPYC).", "Our DFT code, HSE06 single point with band energies (23 atoms, 3×3×3 k-mesh, bands at 2 k-points): 49 s on 16 vCPUs (AMD EPYC).", "Our DFT code, r²SCAN single point with band energies (23 atoms, 80 k-points, bands at 4 k-points): 10 s on 4 vCPUs (AMD EPYC).", "Our DFT code, r²SCAN DFPT Γ-point phonons, permittivity and Born charges with their ground state (23 atoms, 4×4×4 k-mesh, further k-points of its own for the field's response): 53 s on 16 vCPUs (AMD EPYC).", "pydefect, finite-size charge corrections, 48 runs: 2 to 4 s each on 4 vCPUs, summing to 2.1 min.", "Our DFT code, r²SCAN single point, 8 runs (1 k-point): from 15 s (69 atoms) to 63 s (70 atoms, spin-polarised) on 4 vCPUs (Intel Xeon), summing to 4.2 min.", "Its runs, timed or not, include those on the perfect crystal, and any on an element, but not those behind its hull of competing phases."]}}